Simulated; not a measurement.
{"formula": "Cr3Ge", "space_group": "Pm-3n", "property": "core-level shift in X-ray photoemission", "of": {"line": "Ge 3d", "reference": "germanium, in space group 227"}, "method": {"name": "r²SCAN without spin–orbit coupling, with a core electron lifted to the Fermi level on one atom in a supercell of 32 atoms, and the valence electrons relaxed (ΔSCF). Our own script subtracts the reference crystal's result", "program": "VASP 6.6.1, with our DFT code and pydefect 0.10.1 for a charged supercell's images", "known_error": "Our only tests on magnets were ten lines of Fe, Co, Ni, NiO, Co₃Sn₂S₂, CuBi₂O₄ and VN (to which r²SCAN gives moments), of which divalent Cu's lay 1.5 eV below the measured one, and the others from 0.7 below to 0.4 above, while in ionic oxides without moments most lines were about 1 eV too high."}, "notes": ["The reference is counted from its valence band's top, so the shift is higher than it would be from its Fermi level, by up to its gap. The reference's hole is corrected for its periodic images, and that is subtracted with it.", "A positive shift is a higher binding energy than the reference's. The initial-state part is from the level's depth in the ground state, and the screening part is positive where the hole is screened less well than in the reference. Satellites, vibrations and surfaces are left out.", "The level's depth is from the crystal's own cell, and the screening part from two runs of the supercell with the same settings, with the hole and without. There the hole's atom is a species of its own, and the others may have softer PAW files.", "The reference was calculated at its measured structure.", "The remaining notes are on the crystal's structure and ground state.", "r²SCAN puts the magnetic metals Cr, Fe and Co too low in energy beside many of their compounds, so one that has been made can seem unstable, most of all where that element is among its competing phases.", "r²SCAN can give a metal moments that are too large, or that the real one lacks, and can choose the wrong order."], "caution": "The crystal's structure or ground state is in some doubt; see the notes after the results.", "structure": {"cell": {"a": 4.676}, "sites": [["Cr", "6c", 0.25, 0, 0.5], ["Ge", "2a", 0, 0, 0]], "relaxed_in": "r²SCAN", "starting_structure": "a calculated one from the Materials Project"}, "values": {"binding_energy_from_the_fermi_level_eV": 28.84, "binding_energy_shift_eV": -0.52, "initial_state_part_eV": -0.24, "screening_part_eV": -0.28, "counted_from": "the Fermi level", "reference_counted_from": "the valence band's top"}, "ground_state": {"method": "r²SCAN", "program": "our DFT code", "energy_above_hull_meV_per_atom": 37, "magnetic_order": "antiferromagnetic"}, "notes_on_the_results": {"notes": ["The spins were started in the crystal's antiferromagnetic order. The reference, germanium, is calculated with no moments allowed, so any shift includes what the moments themselves do.", "The remaining notes are on the crystal's structure and ground state.", "In its magnetic order, a distortion strains the crystal by up to 0.8% and shifts atoms by up to 0.01 Å, which is averaged out in the structure that is given."]}, "run_times": {"this_property": ["Our DFT code, r²SCAN DFPT permittivity and Born charges with their ground state (2 atoms, 9×9×9 k-mesh, 9×9×9 k-mesh for the density and further k-points of its own for the field's response): 6 s on 4 vCPUs (AMD EPYC).", "pydefect, image-charge correction: 3 s on 4 vCPUs (AMD EPYC).", "Its runs, timed or not, include those on its reference."]}}